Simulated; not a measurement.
{"formula": "ZrGe2O6", "space_group": "C2/c", "property": "Seebeck coefficient against doping and temperature", "of": {"carriers": "holes"}, "method": {"name": "Boltzmann equation at a constant relaxation time, on r²SCAN's bands with spin–orbit coupling", "program": "The DFT code and BoltzTraP2 26.3.1"}, "notes": ["BoltzTraP2 interpolated the bands from 176 k-points that symmetry leaves distinct, and misses further points near the edges by about 1 meV.", "Each mass is that of one parabolic band with as many holes and the same conductivity or Seebeck coefficient.", "While one sign of carrier conducts, the coefficient depends on how the relaxation time changes with energy, and not on its length. The second set of values has scattering in proportion to the density of states, which in doped crystals missed measurements by more, nearly always falling short, and sometimes had the wrong sign.", "Doping only moves the Fermi level in the static crystal's bands, which is crude at 10²¹ per cm³. Phonon drag and polarons are left out, and whether the crystal can be so doped or so heated isn't calculated.", "The remaining notes are on the crystal's structure and ground state.", "The gap in r²SCAN is typically 20 to 30% too narrow, by our tests."], "caution": "Some of these results are doubtful; see the notes after them.", "structure": {"cell": {"a": 10.239, "b": 9.358, "c": 5.659, "beta": 109.38}, "sites": [["Zr", "4e", 0, 0.1094, 0.25], ["Ge", "8f", 0.2014, 0.4182, 0.2507], ["O", "8f", 0.1159, 0.0618, 0.6303], ["O", "8f", 0.1339, 0.492, 0.9538], ["O", "8f", 0.1455, 0.2426, 0.23]], "relaxed_in": "r²SCAN", "starting_structure": "a calculated one from the Alexandria database"}, "values": {"net_doping_per_cm3": [1e+18, 1e+19, 1e+20, 1e+21], "seebeck_coefficient_microvolt_per_K": {"300 K": [697, 498, 301, 118], "600 K": [776, 577, 380, 187], "900 K": [825, 627, 429, 234]}, "seebeck_coefficient_with_scattering_by_density_of_states_microvolt_per_K": {"300 K": [649, 451, 256, 73], "600 K": [725, 527, 329, 134], "900 K": [775, 577, 379, 183]}, "seebeck_coefficient_by_axis_microvolt_per_K": {"best conducting": {"300 K": [701, 502, 306, 124], "600 K": [776, 578, 380, 186], "900 K": [816, 617, 419, 222]}, "second": {"300 K": [688, 490, 292, 100], "600 K": [761, 563, 365, 172], "900 K": [817, 619, 421, 227]}, "third": {"300 K": [710, 513, 322, 204], "600 K": [900, 702, 505, 318], "900 K": [956, 758, 560, 363]}}, "conductivity_over_relaxation_time_1e18_per_ohm_m_s": {"300 K": [0.0075, 0.075, 0.74, 6.3], "600 K": [0.005, 0.05, 0.49, 4.3], "900 K": [0.0034, 0.034, 0.34, 3.1]}, "conductivity_over_relaxation_time_by_axis_1e18_per_ohm_m_s": {"best conducting": {"300 K": [0.014, 0.14, 1.4, 12], "600 K": [0.0097, 0.097, 0.95, 8.5], "900 K": [0.0065, 0.065, 0.64, 5.9]}, "second": {"300 K": [0.0079, 0.078, 0.77, 6.2], "600 K": [0.0047, 0.047, 0.46, 3.9], "900 K": [0.003, 0.03, 0.3, 2.7]}, "third": {"300 K": [0.00043, 0.0043, 0.042, 0.36], "600 K": [0.00053, 0.0053, 0.054, 0.57], "900 K": [0.00068, 0.0068, 0.068, 0.71]}}, "fermi_level_below_the_valence_band_top_eV": {"300 K": [-0.15, -0.09, -0.03, 0.05], "600 K": [-0.36, -0.24, -0.12, 0.01], "900 K": [-0.6, -0.42, -0.24, -0.06]}, "conductivity_mass_in_electron_masses": {"300 K": [3.8, 3.8, 3.8, 4.5], "600 K": [5.7, 5.7, 5.8, 6.5], "900 K": [8.3, 8.3, 8.3, 9.1]}, "seebeck_mass_in_electron_masses": {"300 K": [4.8, 4.8, 4.8, 4.4], "600 K": [4.5, 4.5, 4.4, 4.3], "900 K": [4.4, 4.4, 4.3, 4.3]}, "highest_power_factor_over_relaxation_time_1e10_W_per_m_K2_s": {"300 K": 9.8, "600 K": 15, "900 K": 17}, "doping_at_that_power_factor_per_cm3": {"300 K": 5e+20, "600 K": 1e+21, "900 K": 1e+21}, "seebeck_coefficient_at_that_power_factor_microvolt_per_K": {"300 K": 172, "600 K": 187, "900 K": 234}, "gap_of_these_bands_eV": 4.84}, "ground_state": {"method": "r²SCAN", "program": "dft", "energy_above_hull_meV_per_atom": 69, "magnetic_order": "none"}, "notes_on_the_results": {"notes": ["The bands have a gap of 4.84 eV, against a gap of 4.84 eV without spin–orbit coupling.", "Within 0.3 eV of their top, the valence bands have maxima at the zone-boundary point k = (1, 0, 0) (one valley), at the zone-boundary point k = (1, 0, 0) (one valley, 0.11 eV lower) and at the zone-boundary point k = (1, 0, −0.5) (one valley, 0.26 eV lower). Here k is in the reciprocal axes of the conventional cell. Valleys with a barrier of under 15 meV between them count as one.", "The values without an axis are for grains of all orientations side by side. In so low a symmetry the axes are the conductivity's principal ones, which are found anew at each doping and temperature. It can conduct under 5% as well along the third as it does at best, so the coefficient there is of little use.", "The highest power factor is sought among the dopings of 10¹⁷ to 10²¹ per cm³ that give the coefficient the carriers' own sign, and leave the Fermi level within 0.5 eV of the gap. At 600 and 900 K it is still rising at one of those limits."], "on_the_method": {"known_error": "In our only tests with gaps over 1 eV in r²SCAN, on three oxides and TiCoSb, whose gaps reach 2.2 eV, it fell short of all 14 measured coefficients, typically by a third."}}, "run_times": {"this_property": ["r²SCAN+SOC single point with band energies, 3 runs (18 atoms, 36 k-points): from 26 s (bands at 41 k-points) to 47 s (bands at 121 k-points) on 16 vCPUs (AMD EPYC), summing to 1.7 min.", "BoltzTraP2, band interpolation and Boltzmann transport (18 atoms, 20 bands, 176 irreducible k-points): 9 s on 4 vCPUs (AMD EPYC).", "BoltzTraP2, band interpolation and search for valleys (18 atoms, 20 bands, 176 irreducible k-points): 4 s on 4 vCPUs (AMD EPYC).", "Together these used 28 vCPU-minutes."]}}